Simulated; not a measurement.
{"formula": "BaMnSe2", "space_group": "P2_1/c", "property": "band gap", "method": {"name": "HSE06, without phonons or spin–orbit coupling", "program": "dft", "known_error": "In our tests on eight chalcogenides of divalent manganese, HSE06 missed the measured gap by 0.3 eV on average, and was about 1 eV too narrow in the one oxide."}, "notes": ["HSE06's band edges were sought on its k-mesh, at points where the ground state's bands lie at or near their edges, and where its own levels pointed to a narrower gap. So a place that symmetry doesn't fix is usually taken from those bands, and is only rough.", "Excitations within a partly filled d shell can absorb light far below this gap.", "Coordinates of k are in the reciprocal axes of the conventional cell.", "The remaining notes are on the crystal's structure and ground state.", "r²SCAN+rVV10 can choose the wrong magnetic order, or give one to a crystal that really has none."], "structure": {"cell": {"a": 7.527, "b": 8.22, "c": 7.559, "beta": 98.24}, "sites": [["Ba", "4e", 0.1866, 0.0783, 0.3025], ["Mn", "4e", 0.338, 0.674, 0.2777], ["Se", "4e", 0.125, 0.7287, 0.5037], ["Se", "4e", 0.4177, 0.1122, 0.7152]], "relaxed_in": "r²SCAN+rVV10", "starting_structure": "a calculated one from the Alexandria database"}, "values": {"band_gap_eV": 2.85, "gap_type": "indirect", "valence_top_at": "Γ", "conduction_bottom_at": "zone-boundary point k = (0.5, 0.5, 0)", "least_direct_gap_eV": 3.03, "least_direct_gap_at": "near k = (0.29, 0.39, 0.01)"}, "ground_state": {"method": "r²SCAN+rVV10", "program": "dft", "energy_above_hull_meV_per_atom": 41, "band_gap_eV": 2.01, "magnetic_order": "antiferromagnetic"}, "run_times": {"this_property": ["HSE06 single point with band energies (16 atoms, 20 k-points, bands at 8 k-points, spin-polarised): 76 s on 16 vCPUs (AMD EPYC)."]}}